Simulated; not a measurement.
{"formula": "Hf2FeCu", "space_group": "Fm-3m", "property": "magnetic ground state among collinear orders", "method": {"name": "r²SCAN", "program": "dft", "known_error": "On metals of V to Ni other than oxides and halides in our tests, it told rightly whether a magnet has a net moment or is an antiferromagnet in 82 of 96, made strong magnets' net moments 14% too large on average, and gave moments to 13 of 22 that have no magnetic order. Its competing phases and elements may have used any of our builds. Put on one zero, their energies agreed within 0.13 meV per atom in nine of ten, but about one magnetic run in fifty ended in another state."}, "notes": ["The moments are spins alone, and a site's is that within a sphere whose radius is about 0.4 of its atom's shortest bond.", "The values with spin–orbit coupling rest on a further run, with no atom moved and the spins started along c. All the others leave it out.", "Moments that are too large can reverse the polarisation's sign, as they do in iron.", "r²SCAN puts the magnetic metals Cr, Fe and Co too low in energy beside many of their compounds, so one that has been made can seem unstable, most of all where that element is among its competing phases.", "In our tests r²SCAN made most magnetic metals' net moments too large, a few by over half. A weak moment can be several times too large, and even a large one may not be real."], "caution": "Some of these results are doubtful; see the notes after them.", "values": {"magnetic_order": "ferrimagnetic", "kind_of_order_is_decided_in_this_method": true, "net_moment_μB_per_formula_unit": 0.34, "magnetisation_T": 0.061, "site_moments_μB": {"Hf": -0.28, "Fe": 1.53, "Cu": -0.07}, "spin_polarisation_at_fermi_level_percent": -3, "with_spin_orbit": {"sizes_of_spin_moments_μB": {"Hf": 0.28, "Fe": 1.54}, "net_spin_moment_μB_per_formula_unit": 0.35}, "without_it_on_the_same_k_points": {"sizes_of_spin_moments_μB": {"Hf": 0.28, "Fe": 1.53}, "net_spin_moment_μB_per_formula_unit": 0.34}, "list_of_orders": [{"order": "parallel spins on Fe", "energy_meV_per_magnetic_atom": 0}, {"order": "spins opposed in 1/3 of the Fe–Fe pairs at 4.51 Å and 1/3 at 6.38 Å", "energy_meV_per_magnetic_atom": 55}, {"order": "spins opposed in 2/3 of the Fe–Fe pairs at 4.51 Å and none at 6.38 Å", "energy_meV_per_magnetic_atom": 64}, {"order": "spins opposed in 2/3 of the Fe–Fe pairs at 4.51 Å and 1/3 at 6.38 Å", "energy_meV_per_magnetic_atom": 82}]}, "structure": {"cell": {"a": 6.382}, "sites": [["Hf", "8c", 0.25, 0.25, 0.25], ["Fe", "4a", 0, 0, 0], ["Cu", "4b", 0.5, 0.5, 0.5]], "relaxed_in": "r²SCAN", "starting_structure": "a calculated one from the Alexandria database"}, "ground_state": {"method": "r²SCAN", "program": "dft", "energy_above_hull_meV_per_atom": 80}, "notes_on_the_results": {"notes": ["By their coarse meshes of k-points, the list's energies can be several meV off.", "The polarisation is averaged over about 0.1 eV, and is negative since it favours the minority spin.", "The sites' moments are largely cancelled by an opposed spin that is spread over the other atoms and between them.", "This is the lowest state found from nine collinear starts. The list's distances and energies, per Fe, are from rougher runs with fewer k-points, on the structure relaxed from parallel spins. With the two compared states relaxed and with the full k-points, the best other state of short period whose large spins aren't parallel (spins opposed in 2/3 of the pairs at 4.51 Å and none at 6.38 Å) lies 70 meV per Fe higher. An order that turns over less often, as with two layers up and two down, or unevenly, as with one spin in four, lies closer to parallel spins, at +55 meV per Fe in the rougher runs, but isn't counted as the best other state. The list leaves out further states, from +105 up."]}}